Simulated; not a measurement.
{"formula": "MoPd12Ga3", "space_group": "P4/mmm", "property": "orbital make-up of the electronic states", "method": {"name": "r²SCAN, with Löwdin's projections of the states", "program": "our DFT code", "known_error": "In our tests on 61 crystals, our DFT code and VASP agreed within 0.05 eV on a centre and 1 point on a share nine times in ten, but another choice of orbitals often changes a share by 10 to 60% of itself, and typically moves a centre by 0.1 eV, or by 0.3 for an early metal's d and 0.7 for a metal's p."}, "notes": ["Our DFT code projects the states on free atoms' orbitals, made orthogonal by Löwdin's method, and our own script averages over energy, so counts and shares are approximate.", "A shell's centre is the mean energy of the middle 80% of its filled states, over all its element's atoms, and its marks are the means around their 10% and 90% points. Its count includes its share of the bonds, so a formally empty shell has one too.", "Energies are from the Fermi level, and states are counted down to −12 eV, or −17 for Mo 4d, Ga 4s and Ga 4p. A shell may have gaps between its marks, so its centre is a mean and needn't be a level. Weight in a distant band can pull a mark far out, and the centre too.", "Densities of states are of both spins, and are converged to about 5%, except beside narrow peaks and in dips. Those at the Fermi level are averaged over about 0.1 eV, so beside a steep edge they take in its tail.", "The rest of the states lies in shells that aren't named, such as most elements' outer s, or in no orbital, as between the atoms. Most metals' empty p shells aren't projected on, so their neighbours' counts and shares take in part of that weight."], "caution": "The crystal's structure or ground state is in some doubt; see the notes after the results.", "values": {"filled_shells": {"Mo 4d": {"electrons_per_atom": 5.0, "centre_eV": -3.13, "lower_mark_eV": -5.5, "upper_mark_eV": -0.4}, "Pd 4d": {"electrons_per_atom": 9.3, "centre_eV": -2.92, "lower_mark_eV": -5.0, "upper_mark_eV": -0.9}, "Ga 4s": {"electrons_per_atom": 1.2, "centre_eV": -6.41, "lower_mark_eV": -8.4, "upper_mark_eV": -0.8}, "Ga 4p": {"electrons_per_atom": 1.9, "centre_eV": -3.81, "lower_mark_eV": -5.9, "upper_mark_eV": -1.2}}, "states_at_the_fermi_level_per_eV_per_atom": 0.58, "mean_states_per_eV_per_atom_in_ranges_from_the_fermi_level": {"−1.5 to 0 eV": 1.09, "−0.3 to 0 eV": 0.78, "0 to 0.3 eV": 0.39, "0 to 1.5 eV": 0.47}, "shares_at_the_fermi_level_percent": {"Pd 4d": 68, "Mo 4d": 16, "Ga 4p": 5, "Ga 4s": 4, "the rest": 8}, "states_at_the_fermi_level_per_eV_per_atom_of_its_element": {"Mo 4d": 1.44, "Pd 4d": 0.52, "Ga 4s": 0.13, "Ga 4p": 0.14}}, "structure": {"cell": {"a": 3.885, "c": 15.605}, "sites": [["Mo", "1a", 0, 0, 0], ["Pd", "1c", 0.5, 0.5, 0], ["Pd", "1d", 0.5, 0.5, 0.5], ["Pd", "2h", 0.5, 0.5, 0.2481], ["Pd", "4i", 0, 0.5, 0.1223], ["Pd", "4i", 0, 0.5, 0.3751], ["Ga", "1b", 0, 0, 0.5], ["Ga", "2g", 0, 0, 0.2586]], "relaxed_in": "r²SCAN", "starting_structure": "a calculated one from the Alexandria database"}, "ground_state": {"method": "r²SCAN", "program": "our DFT code", "energy_above_hull_meV_per_atom": 38, "magnetic_order": "ferromagnetic", "kind_of_order_is_decided_in_this_method": false}, "notes_on_the_results": {"notes": ["Within 1.5 eV of the Fermi level the density of states, per eV and atom and averaged over about 0.1 eV, is highest (1.64) at the lower end of that range. Within 1.5 eV of the Fermi level it is lowest (0.31) at +0.35 eV.", "The remaining notes are on the crystal's structure and ground state.", "The magnetic order is undecided, since the lowest states are too close to rank with confidence. DFT often gives a metal weak moments that the real one lacks, so this one's may not be real."]}, "run_times": {"this_property": ["Our DFT code, r²SCAN single point with density of states (16 atoms, 243 k-points, 1,445-point k-mesh for the density of states, spin-polarised): 95 s on 16 vCPUs (Intel Xeon)."]}}